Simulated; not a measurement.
{"material": "amorphous Al₅₉Si₃₃Sr₈ oxide", "nominal_atomic_percent": {"Al": 22.48, "O": 61.9, "Si": 12.57, "Sr": 3.05}, "how_its_cells_were_made": "The learned potential PET-MAD-S 1.6 cooled 6 melts of about 98 atoms (starting temperature 3800 to 4100 K) at 84 to 91 K/ps, with its pressure corrected to DFT's, to 45% of their starting temperature, and then to 300 K in a few ps. VASP, in r²SCAN+rVV10 without spin, then relaxed each glass's atoms and volume at 0 K. Springs kept the hot anions from pairing. So fast a quench leaves more disorder than a real glass has, and the composition may really crystallise or unmix.", "cell": "Number 2 of 6. One cell's values scatter about the glass's.", "atoms_in_the_cell": {"Al": 22, "O": 62, "Si": 13, "Sr": 3}, "structure": {"method": "A learned potential's quench, last relaxed in r²SCAN+rVV10 by our DFT code.", "cubic_cell_side_angstrom": 10.661, "positions_angstrom": {"Al": [[5.4, 5.14, 1.78], [8.26, 4.82, 0.36], [5.99, 9.93, 0.13], [1.08, 9.11, 9.32], [1.03, 9.94, 3.86], [8.17, 3.14, 4.34], [7.77, 0.54, 2.38], [5.31, 6.5, 7.49], [1.12, 2.71, 7.98], [2.36, 4.04, 3.99], [2.84, 10.52, 1.19], [5.56, 4.62, 5.18], [9.39, 2.47, 1.51], [6.0, 1.44, 5.25], [1.9, 0.25, 7.0], [6.35, 7.11, 4.13], [9.39, 8.16, 2.59], [3.89, 1.35, 9.34], [10.51, 10.19, 0.9], [2.91, 1.28, 4.07], [0.7, 6.91, 4.91], [10.09, 8.79, 6.72]], "O": [[5.16, 7.98, 3.11], [8.45, 4.9, 4.58], [10.55, 0.67, 4.12], [9.55, 2.77, 5.32], [8.19, 2.31, 2.78], [4.83, 6.1, 9.28], [1.62, 5.39, 5.22], [8.91, 4.79, 1.99], [7.87, 7.01, 3.11], [7.37, 9.77, 9.84], [6.08, 1.63, 6.96], [0.12, 9.27, 2.38], [8.76, 9.22, 7.71], [2.61, 3.83, 0.51], [9.15, 5.67, 9.81], [5.92, 6.34, 5.73], [1.58, 2.6, 4.63], [2.29, 1.49, 8.56], [4.69, 10.37, 9.54], [7.38, 0.53, 4.55], [5.86, 8.01, 0.32], [1.71, 4.96, 2.71], [5.04, 8.29, 7.64], [10.21, 6.68, 3.53], [2.12, 0.1, 5.24], [0.34, 3.02, 1.48], [3.5, 6.24, 7.01], [7.0, 6.73, 8.58], [10.02, 9.69, 9.93], [9.4, 9.25, 5.16], [5.0, 2.64, 9.07], [6.47, 3.11, 4.8], [6.77, 8.65, 5.02], [3.25, 2.74, 2.89], [8.56, 3.09, 0.01], [2.06, 4.12, 7.51], [0.49, 7.43, 9.48], [3.89, 9.16, 1.19], [8.81, 1.04, 8.82], [5.13, 3.53, 1.28], [2.3, 0.15, 2.8], [0.69, 5.54, 0.43], [10.43, 7.1, 6.4], [2.8, 8.54, 9.15], [6.32, 0.26, 1.48], [5.79, 5.37, 3.47], [6.68, 5.59, 0.48], [3.73, 4.25, 5.21], [9.47, 7.49, 0.97], [3.57, 1.41, 0.53], [4.53, 0.9, 4.59], [9.3, 0.73, 1.26], [0.82, 9.6, 7.58], [3.54, 10.32, 7.32], [1.57, 8.35, 4.52], [0.62, 1.55, 6.72], [8.23, 9.53, 2.94], [4.17, 6.34, 1.32], [1.48, 10.2, 0.15], [10.27, 3.24, 8.66], [7.6, 3.36, 8.34], [5.64, 4.35, 7.07]], "Si": [[6.02, 2.97, 7.86], [1.26, 4.32, 1.33], [7.94, 9.64, 4.59], [0.18, 1.85, 5.14], [3.7, 2.86, 1.32], [4.67, 7.85, 1.59], [6.16, 6.67, 9.94], [8.85, 2.6, 9.08], [8.68, 10.07, 9.04], [10.25, 6.64, 10.53], [8.87, 5.74, 3.3], [4.05, 9.26, 8.42], [2.75, 5.02, 6.36]], "Sr": [[8.69, 5.6, 7.27], [4.07, 9.09, 5.2], [2.56, 6.0, 9.44]]}}, "density": {"method": "The volume that VASP's r²SCAN+rVV10 gave after the learned potential's quench.", "known_error": "It was 4% from the measured density (root mean square) in 45 oxide glasses and dense films.", "g_per_cm3": 3.03}, "thermal_conductivity": {"method": "Calculated by the harmonic theory of Allen and Feldman, in r²SCAN+rVV10 without spin, by our plane-wave PAW DFT code. That relaxed the cell's atoms again at its volume, to 0.003 eV/Å, and found its force constants by perturbation theory, at 500 eV and Γ. They were interpolated to 4×4×4 wavevectors, with the long-ranged forces of the Born charges. A mode's diffusivity sums its couplings to the others by the heat flux, and we gave that sum's delta function a Gaussian's standard deviation of 1.5 meV, which is four spacings of the lower half of the modes. The modes have Bose–Einstein statistics, and the structure is frozen at every temperature. Anharmonicity, the long free paths of sound waves, any electrons' heat and a film's interfaces are left out.", "known_error": "It usually reads low, and it failed its check on films. For about 55 bulk oxide glasses at room temperature, it gave a median 0.8 of the measured value, and 0.65 to 1.1 for eight in ten. About a quarter of those were measured as diffusivities, which we multiplied by our own heat capacities. For 19 oxide and nitride films the median was 0.8 too, but that range was 0.5 to 1.6, and it predicted the changes between one laboratory's films no better than assuming none. In–Zn and In–Ga–Zn oxides read 0.45 to 0.75, and no oxide of Hf or Zr could be checked. Other temperatures are nearly unchecked, and the cold values can be much lower still, as Si₃N₄'s was at 100 K.", "at_300_k_w_per_m_k": 1.09, "along_x_y_and_z_at_300_k_w_per_m_k": [1.07, 1.19, 1.02], "by_temperature_w_per_m_k": {"100 K": 0.47, "150 K": 0.703, "200 K": 0.875, "250 K": 1.0, "300 K": 1.09, "400 K": 1.21, "500 K": 1.28, "600 K": 1.33}}, "dielectric_response": {"method": "Perturbation theory in r²SCAN+rVV10 by our DFT code, on a shifted 2×2×2 mesh, with the ions' part from the harmonic modes at Γ. One soft mode can dominate that part in a cell.", "known_error": "These weren't themselves checked against measurements. In 356 oxide cells both constants were a median 2% above those of a method in VASP, whose static constant erred by about 25% against measured oxides. That one was 1.6 to 1.8 times too high for five of nine films with much La or Zr, and only 0.4 to 0.6 of the four highest measured constants, those of Nb₂O₅, SrTa₂O₆, LaLuO₃ and a bismuth borate.", "electronic_dielectric_constant": 2.62, "static_dielectric_constant": 7.41, "mean_born_charges_e": {"Al": 2.76, "O": -1.75, "Si": 3.12, "Sr": 2.51}}, "run_times": ["r²SCAN+rVV10 relaxation, perturbation theory with a field and Allen–Feldman sums in our DFT code (100 atoms): 382 s on 16 vCPUs (AMD EPYC)."]}